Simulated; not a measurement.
{"formula": "TaNbMo", "space_group": "Fmm2", "property": "electric field gradients and quadrupole couplings", "method": {"name": "r²SCAN", "program": "dft", "known_error": "In our tests on 74 crystals, 83 quadrupole couplings of various elements lay typically 10% from the measured ones, and within 25% four times in five, though small ones can be far off."}, "notes": ["The gradients are for atoms at rest. Vzz is the tensor's principal value of largest size. A coupling is the size of eQVzz/h, for the isotope's tabulated quadrupole moment Q (Stone, IAEA, INDC(NDS)-0833, 2021).", "Spin–orbit coupling is left out, which can move the gradients at and beside Ta. In our tests it moved some heavy elements' by next to nothing, and Bi's in Bi₂Se₃ by over half."], "caution": "Some of these results are doubtful; see the notes after them.", "structure": {"cell": {"a": 3.225, "b": 4.731, "c": 13.488}, "sites": [["Ta", "4a", 0, 0, 0], ["Nb", "4a", 0, 0, 0.3239], ["Mo", "4a", 0, 0, 0.6616]], "relaxed_in": "r²SCAN", "starting_structure": "a calculated one from the Materials Project"}, "values": {"sites": {"Ta": {"Vzz_1e21_V_per_m2": -4.04, "asymmetry": 0.74, "isotope": "181Ta", "quadrupole_coupling_size_MHz": 310, "highest_NQR_line_MHz": 62.5}, "Nb": {"Vzz_1e21_V_per_m2": -1.37, "asymmetry": 0.67, "Vzz_axis": "along c", "isotope": "93Nb", "quadrupole_coupling_size_MHz": 10.6, "highest_NQR_line_MHz": 1.7}, "Mo": {"Vzz_1e21_V_per_m2": -3.41, "asymmetry": 0.31, "isotope": "95Mo", "quadrupole_coupling_size_MHz": 1.81, "highest_NQR_line_MHz": 0.534}}}, "ground_state": {"method": "r²SCAN", "program": "dft", "energy_above_hull_meV_per_atom": 67, "magnetic_order": "none"}, "notes_on_the_results": {"notes": ["By Löwdin's projections, Nb's d orbitals hold 4.36 electrons, and dxy + dx²−y² − (dxz + dyz)/2 − dz² is −0.02, with z along the axis of Vzz. These counts move charge from anions to cations, so they compare only between sites with like neighbours, and to about 0.03 electron. A positive imbalance makes Vzz more positive, but uneven p orbitals, which aren't counted, often outweigh it.", "At Ta and Mo, a coarser mesh of k-points may change the gradient by up to a quarter, or by 0.04 × 10²¹ V/m² where it is small.", "The remaining notes are on the crystal's structure and ground state.", "Another structure of this formula, one from Alexandria in space group I4mm, lies 61 meV per atom below the crystal."]}, "run_times": {"this_property": ["r²SCAN single point with electric field gradients (3 atoms, 20,736 k-points): 29 s on 16 vCPUs (AMD EPYC).", "r²SCAN single point with electric field gradients (3 atoms, 7,776 k-points): 43 s on 4 vCPUs (AMD EPYC).", "r²SCAN single point (3 atoms, 4,116 k-points): 36 s on 4 vCPUs (AMD EPYC).", "Together these used 13 vCPU-minutes."]}}